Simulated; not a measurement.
{"formula": "HfMnRh6", "space_group": "P4/mmm", "property": "relaxed structure and formation energy", "method": {"name": "r²SCAN", "program": "dft", "known_error": "On magnetic metals in our tests, it missed measured formation enthalpies by 0.08 eV per atom and volumes by 2% on average. Its competing phases and elements may have used any of our builds. Put on one zero, their energies agreed within 0.13 meV per atom in nine of ten, but about one magnetic run in fifty ended in another state."}, "notes": ["A learned potential took the relaxation's first steps, and DFT finished it. No distortion of lower symmetry was looked for, except any that an order of spins or orbitals brings, so the crystal may be unstable against one.", "The values with spin–orbit coupling rest on a further run, with no atom moved and the spins started along c. All the others leave it out.", "The hull is built from a list of measured and predicted phases of these elements, in the same method. Most of those were relaxed by a learned potential and then loosely by DFT, which in a few left the potential's cell as it was.", "In our tests the cohesive energies of 22 transition metals missed by 0.4 eV per atom on average, and a compound carries its elements' errors in proportion.", "The states at the Fermi level are averaged over about 0.1 eV.", "A label such as Rh1 counts that element's sites, in the structure's order.", "The formation energy is relative to hcp Hf, antiferromagnetic δ-Mn (lower in r²SCAN than its usual form) and fcc Rh.", "Our list of phases has no other structure of this formula, so none was compared.", "r²SCAN can give a metal moments that are too large, or that the real one lacks, and can choose the wrong order."], "values": {"formation_energy_eV_per_atom": -0.483, "energy_above_hull_meV_per_atom": 19, "cohesive_energy_eV_per_atom": 5.76, "band_gap_eV": 0.0, "states_at_fermi_level_per_eV_per_atom": 0.88, "unenhanced_sommerfeld_coefficient_mJ_per_K2_per_mol_of_atoms": 2.07, "density_g_per_cm3": 12.24, "volume_Å3_per_atom": 14.43, "magnetic_order": "antiferromagnetic", "kind_of_order_is_decided_in_this_method": true, "net_moment_μB_per_formula_unit": 0.0, "formation_energy_with_spin_orbit_eV_per_atom": -0.483, "band_gap_with_spin_orbit_eV": 0.0, "states_at_fermi_level_with_spin_orbit_per_eV_per_atom": 0.88, "dimensions_of_bonding": 3, "is_polar": false, "nearest_neighbours_Å": {"Rh–Rh": 2.66, "Mn–Rh": 2.69, "Hf–Rh": 2.74}, "neighbours": {"Hf": "12 Rh (4 at 2.74 and 8 at 2.77 Å) [cuboctahedron]", "Mn": "12 Rh (8 at 2.69 and 4 at 2.74 Å) [cuboctahedron]", "Rh1": "8 Rh at 2.73 Å, 2 Hf at 2.74 Å and 2 Mn at 2.74 Å [cuboctahedron]", "Rh2": "8 Rh (2 at 2.66, 4 at 2.73 and 2 at 2.81 Å), 2 Mn at 2.69 Å and 2 Hf at 2.77 Å [cuboctahedron]"}, "shortest_distances_of_other_pairs_Å": {"Hf–Hf": 3.85, "Mn–Mn": 3.85, "Hf–Mn": 3.87}, "lowest_mixture_of_other_formulas": [{"formula": "HfRh3", "space_group": "Pm-3m", "share_of_atoms": 0.5, "formation_energy_eV_per_atom": -0.779, "structure_is_from": "the Materials Project"}, {"formula": "MnRh7", "space_group": "Fm-3m", "share_of_atoms": 0.333, "formation_energy_eV_per_atom": -0.129, "structure_is_by_analogy": true}, {"formula": "MnRh", "space_group": "Pm-3m", "share_of_atoms": 0.167, "formation_energy_eV_per_atom": -0.42, "structure_is_from": "the Materials Project"}], "energy_above_that_mixture_meV_per_atom": 19}, "structure": {"cell": {"a": 5.475, "c": 3.851}, "sites": [["Hf", "1a", 0, 0, 0], ["Mn", "1c", 0.5, 0.5, 0], ["Rh", "2f", 0, 0.5, 0], ["Rh", "4k", 0.2567, 0.2567, 0.5]], "relaxed_in": "r²SCAN", "before_relaxation": {"source": "a calculated one from the Alexandria database", "space_group": "P4/mmm", "cell": {"a": 5.515, "c": 3.866}, "sites": [["Hf", "1a", 0, 0, 0], ["Mn", "1c", 0.5, 0.5, 0], ["Rh", "2f", 0, 0.5, 0], ["Rh", "4k", 0.2577, 0.2577, 0.5]]}}, "run_times": {"relaxation_and_ground_state": ["The learned potential PET-OMat, first guess at the structure, which DFT may not use (8 atoms): 11 s on 4 vCPUs (AMD EPYC).", "r²SCAN single point, 8 runs (spin-polarised): from 10 s (8 atoms, 72 k-points) to 34 s (8 atoms, 784 k-points) on 4 vCPUs (AMD EPYC), summing to 2.9 min.", "r²SCAN single point, 3 runs (16 atoms, spin-polarised): from 11 s (192 k-points, light settings) to 25 s (400 k-points) on 16 vCPUs (AMD EPYC), summing to 49 s.", "r²SCAN relaxation, 2 runs (spin-polarised): 14 s (8 atoms, 320 k-points, 5 steps) and 31 s (16 atoms, 400 k-points, 4 steps) on 16 vCPUs (AMD EPYC).", "r²SCAN single point with band energies (16 atoms, 400 k-points, bands at 118 k-points, spin-polarised): 40 s on 16 vCPUs (AMD EPYC).", "r²SCAN single point with density of states (16 atoms, 108 k-points, 864-point k-mesh for the density of states, spin-polarised): 27 s on 16 vCPUs (AMD EPYC).", "r²SCAN+SOC single point with density of states (16 atoms, 108 k-points, 864-point k-mesh for the density of states): 56 s on 16 vCPUs (AMD EPYC).", "Together these used 70 vCPU-minutes."]}}